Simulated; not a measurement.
{"formula": "ZnMn2O4", "space_group": "I4_1/amd", "property": "pair of antisites", "of": {"defect": "Mn and Zn on each other's sites", "charge": 0}, "method": {"name": "r²SCAN+U (U = 1.7 eV on Mn) supercell, relaxed in a fixed cell", "program": "dft", "known_error": "It wasn't checked against measurement; in our tests larger cells changed it by up to 0.52 eV, and may change it by more where the two atoms aren't neighbours or leave their sites."}, "notes": ["Two nearby atoms of unlike elements, from among Mn and Zn, were exchanged in an antiferromagnetic supercell of 84 atoms that repeats every 10.1 Å, and all atoms were relaxed in the fixed cell.", "Only the neutral defect was calculated, though in a crystal with a gap a charged one may cost less.", "The remaining notes are on the crystal's structure and ground state.", "In our tests on oxides, the gap in r²SCAN with a U missed measured ones by 0.5 eV on average, and was about as often too wide as too narrow.", "r²SCAN+U can choose the wrong magnetic order, or give one to a crystal that really has none."], "caution": "Some of these results are doubtful; see the notes after them.", "values": {"energy_to_exchange_two_nearby_atoms_eV": 1.0}, "structure": {"origin_choice": 2, "cell": {"a": 5.721, "c": 9.265}, "sites": [["Zn", "4a", 0, 0.75, 0.125], ["Mn", "8d", 0, 0, 0.5], ["O", "16h", 0, 0.0237, 0.2546]], "relaxed_in": "r²SCAN+U (U = 1.7 eV on Mn)", "starting_structure": "a measured one from the Crystallography Open Database"}, "ground_state": {"method": "r²SCAN+U", "program": "dft", "energy_above_hull_meV_per_atom": 0, "magnetic_order": "antiferromagnetic"}, "notes_on_the_results": {"notes": ["The cheapest pair is Mn–Zn (3.39 Å), whose exchange takes 1.00 eV.", "The mean distance to the atoms that were nearest to each site goes from 1.93 to 2.04 Å with Zn on Mn's site (4 O) and from 1.97 to 2.04 Å with Mn on Zn's site (4 O).", "The exchanged atoms' moments: Mn +4.0 μB, against −3.3 on its own site. Each is counted in a sphere whose size follows the atom's shortest bond, so part of a change can come from that. It has a net moment of 8.00 μB. The crystal's gap in r²SCAN+U is 1.48 eV, and the swap leaves 1.0 empty states in it, about 1.1 eV above the valence band.", "With a U, electrons can settle in several states. Those beside the swap weren't fully searched, and no start moved an electron between atoms, so a lower state may have been missed.", "A learned potential (PET-OMat) gave DFT its first guesses, and found no other low minimum by pushing the atoms around this pair, leaving aside any in which it goes back. Also relaxed: Mn–Zn (3.41 Å), 0.03 eV higher; Mn–Zn (3.76 Å), 0.08 eV higher.", "The remaining notes are on the crystal's structure and ground state.", "In its magnetic order, a distortion strains the crystal by up to 0.4%, which is averaged out in the structure that is given."]}, "run_times": {"this_property": ["The learned potential PET-OMat, relaxations of a supercell with an antisite pair (84 atoms, 3 defect positions): 37 s on 16 vCPUs (AMD EPYC).", "r²SCAN+U relaxation in a fixed cell, 5 runs (84 atoms, 8 k-points, spin-polarised): from 71 s (5 steps) to 4.8 min (12 steps) on 16 vCPUs (AMD EPYC), summing to 15 min.", "r²SCAN+U single point, 7 runs (spin-polarised): from 13 s (14 atoms, 162 k-points) to 2.6 min (84 atoms, 3×3×3 k-mesh) on 16 vCPUs (AMD EPYC), summing to 10 min.", "r²SCAN+U single point (14 atoms, 48 k-points, spin-polarised): 12 s on 4 vCPUs (AMD EPYC).", "Together these used 6.9 vCPU-hours.", "Its runs, timed or not, include those on the perfect crystal."]}}